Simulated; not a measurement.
{"series": "Binding of C₃H₃NS, to give M(III) with 1 × thiazole, at a net charge of +3", "what_changes": "the element M", "about": "These values are gathered from the members' own records, and the series may have further members that aren't given here. A pair of members is compared in the methods that have both. The methods disagree on it if two put it in opposite orders, each by more than any stated margin, and it's otherwise too close to tell if one is within that margin. Signs are counted likewise. A percentage is null where the mean size is within the margin. Agreement between methods doesn't show that they're right.", "quantities": [{"quantity": "log₁₀ K of binding, with 12 outer waters", "methods_and_checks": ["Single points in def2-TZVPD and SMD water, with any CCSD(T) in a local approximation (DLPNO) and near its basis limit, on B3LYP-D4's structures and vibrations of the lowest forms that a learned potential proposed, at 25 °C. Any CCSD(T) has ωB97M-V's outer waters. All methods share their arrangements, which scatter by about 6 kJ/mol a solute, so small differences between members may be chance. Against 553 binding constants that were measured, or follow from measured constants, ωB97M-V's values with 12 outer waters were 2.5 powers of ten off on average (50% of their mean size), with a mean error of +1.8. The other methods' average misses were: PBE0-D3(BJ) 3.3, r²SCAN-D4 2.9, CCSD(T) 2.5 (on 131). Between like-charged cases that differ only in the ion or the ligand, the 2741 changes were off by 67% of their measured mean size, and 92% of the 1754 of a power of ten or more had the right sign. Within one oxidation state, the 2708 changes were off by 67% of their measured mean size, and 92% of the 1736 of a power of ten or more had the right sign. The check of ωB97M-V, whose marks were 2 powers of ten, 50% and 85%, was missed."], "members": [{"member": "Fe", "note": "[Fe(H₂O)₆]³⁺ + C₃H₃NS ⇌ [Fe(C₃H₃NS)(H₂O)₅]³⁺ + H₂O.", "ωB97M-V": 1.3, "PBE0-D3(BJ)": 2.1, "r²SCAN-D4": 1.3}, {"member": "Ga", "note": "[Ga(H₂O)₆]³⁺ + C₃H₃NS ⇌ [Ga(C₃H₃NS)(H₂O)₅]³⁺ + H₂O.", "ωB97M-V": 6.1, "PBE0-D3(BJ)": 6.5, "r²SCAN-D4": 5.6, "CCSD(T)": 6.0}, {"member": "Ru", "note": "[Ru(H₂O)₆]³⁺ + C₃H₃NS ⇌ [Ru(C₃H₃NS)(H₂O)₅]³⁺ + H₂O.", "ωB97M-V": 7.9, "PBE0-D3(BJ)": 8.0, "r²SCAN-D4": 7.3}, {"member": "In", "note": "[In(H₂O)₆]³⁺ + C₃H₃NS ⇌ [In(C₃H₃NS)(H₂O)₅]³⁺ + H₂O.", "ωB97M-V": 1.6, "PBE0-D3(BJ)": 2.4, "r²SCAN-D4": 1.5, "CCSD(T)": 1.6}], "agreement": {"margin": 0.5, "all methods": {"on_each_member's_sign": {"agree": 4, "disagree": 0}, "on_each_pair's_order": {"agree": 5, "disagree": 0, "too_close_to_tell": 1}}, "PBE0-D3(BJ) against ωB97M-V": {"on_each_member's_sign": {"agree": 4, "disagree": 0}, "on_each_pair's_order": {"agree": 5, "disagree": 0, "too_close_to_tell": 1}, "mean_difference": 0.525, "mean_absolute_difference_as_percent_of_the_mean_size": 12.4, "mean_absolute_difference_in_changes_between_members_as_percent_of_their_mean_size": 10.3}, "r²SCAN-D4 against ωB97M-V": {"on_each_member's_sign": {"agree": 4, "disagree": 0}, "on_each_pair's_order": {"agree": 5, "disagree": 0, "too_close_to_tell": 1}, "mean_difference": -0.3, "mean_absolute_difference_as_percent_of_the_mean_size": 7.1, "mean_absolute_difference_in_changes_between_members_as_percent_of_their_mean_size": 9.1}, "CCSD(T) against ωB97M-V": {"on_each_member's_sign": {"agree": 2, "disagree": 0}, "on_each_pair's_order": {"agree": 1, "disagree": 0}, "mean_difference": -0.05, "mean_absolute_difference_as_percent_of_the_mean_size": 1.3, "mean_absolute_difference_in_changes_between_members_as_percent_of_their_mean_size": 2.2}}}, {"quantity": "log₁₀ K of binding, with no outer waters", "methods_and_checks": ["Single points in def2-TZVPD and SMD water, with any CCSD(T) in a local approximation (DLPNO) and near its basis limit, on B3LYP-D4's structures and vibrations of the lowest forms that a learned potential proposed, at 25 °C. Each species' form was chosen by ωB97M-V, allowing for outer waters, and so needn't be its lowest without them, or in another method. Against 553 binding constants that were measured, or follow from measured constants, ωB97M-V's values with no outer waters were 9.3 powers of ten off on average (185% of their mean size), with a mean error of +9.3. The other methods' average misses were: PBE0-D3(BJ) 10.0, r²SCAN-D4 10.1, LC-ωPBE-D3(BJ) 10.4, CCSD(T) 9.1 (on 188). Between like-charged cases that differ only in the ion or the ligand, the 2741 changes were off by 121% of their measured mean size, and 93% of the 1754 of a power of ten or more had the right sign. Within one oxidation state, the 2708 changes were off by 120% of their measured mean size, and 93% of the 1736 of a power of ten or more had the right sign. The check of ωB97M-V, whose marks were 2 powers of ten, 50% and 85%, was missed."], "members": [{"member": "Fe", "note": "[Fe(H₂O)₆]³⁺ + C₃H₃NS ⇌ [Fe(C₃H₃NS)(H₂O)₅]³⁺ + H₂O.", "ωB97M-V": 1.4, "PBE0-D3(BJ)": 2.0, "r²SCAN-D4": 1.1, "LC-ωPBE-D3(BJ)": 2.9}, {"member": "Ga", "note": "[Ga(H₂O)₆]³⁺ + C₃H₃NS ⇌ [Ga(C₃H₃NS)(H₂O)₅]³⁺ + H₂O.", "ωB97M-V": 2.2, "PBE0-D3(BJ)": 2.5, "r²SCAN-D4": 1.5, "LC-ωPBE-D3(BJ)": 3.6, "CCSD(T)": 2.2}, {"member": "Ru", "note": "[Ru(H₂O)₆]³⁺ + C₃H₃NS ⇌ [Ru(C₃H₃NS)(H₂O)₅]³⁺ + H₂O.", "PBE0-D3(BJ)": 8.0, "r²SCAN-D4": 7.7, "LC-ωPBE-D3(BJ)": 8.5}, {"member": "In", "note": "[In(H₂O)₆]³⁺ + C₃H₃NS ⇌ [In(C₃H₃NS)(H₂O)₅]³⁺ + H₂O.", "ωB97M-V": 2.1, "PBE0-D3(BJ)": 2.5, "r²SCAN-D4": 1.5, "LC-ωPBE-D3(BJ)": 3.4, "CCSD(T)": 2.0}]}, {"quantity": "the product's shortest bond from the centre to that ligand, in Å", "methods_and_checks": ["B3LYP-D4 in C-PCM water, with no outer waters. Each species' form was chosen by ωB97M-V, allowing for outer waters, and so needn't be its lowest without them, or in another method."], "members": [{"member": "Fe", "note": "In [Fe(C₃H₃NS)(H₂O)₅]³⁺.", "B3LYP-D4": 2.071}, {"member": "Ga", "note": "In [Ga(C₃H₃NS)(H₂O)₅]³⁺.", "B3LYP-D4": 2.01}, {"member": "Ru", "note": "In [Ru(C₃H₃NS)(H₂O)₅]³⁺.", "B3LYP-D4": 2.026}, {"member": "In", "note": "In [In(C₃H₃NS)(H₂O)₅]³⁺.", "B3LYP-D4": 2.193}]}]}